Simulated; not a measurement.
{"formula": "Ga8As7P", "space_group": "F-43m", "property": "band gap", "method": {"name": "HSE06, without phonons or spin–orbit coupling, but for the values that name the coupling", "program": "dft", "known_error": "In our tests on 150 semiconductors to which it gave 1 to 4 eV, HSE06 missed the measured gap by 0.3 eV on average, and was up to about 1 eV too narrow in ionic ones."}, "notes": ["Whether the gap is direct is left open, since the calculated cell is nearly 8 copies of a smaller one, whose bands it folds together.", "In our tests on 16 gaps under 4 eV, HSE06 with the coupling was 0.2 eV narrower than measured on average, and it can be 1 eV narrower in an ionic crystal."], "structure": {"cell": {"a": 11.278}, "sites": [["Ga", "16e", 0.1251, 0.1251, 0.1251], ["Ga", "16e", 0.6227, 0.6227, 0.6227], ["As", "4a", 0, 0, 0], ["As", "24g", -0.0001, 0.25, 0.25], ["P", "4b", 0.5, 0.5, 0.5]], "relaxed_in": "r²SCAN", "starting_structure": "an ordered model of a disordered alloy, made by putting other elements into a structure from the Materials Project or the Crystallography Open Database and relaxing it with the learned potential PET-OMat"}, "values": {"band_gap_eV": 1.5, "gap_type": null, "least_direct_gap_eV": null, "band_gap_with_spin_orbit_eV": 1.41}, "ground_state": {"method": "r²SCAN", "program": "dft", "energy_above_hull_meV_per_atom": 3, "band_gap_eV": 1.1, "magnetic_order": "none"}, "notes_on_the_results": {"notes": ["The gap with spin–orbit coupling is HSE06's, less the 0.09 eV that the coupling takes from the gap in r²SCAN on this structure."]}, "run_times": {"this_property": ["HSE06 single point (16 atoms, 4×4×4 k-mesh): 37 s on 16 vCPUs (AMD EPYC).", "r²SCAN+SOC single point with band energies (16 atoms, 3×3×3 k-mesh, with a search for the band edges over many further k-points): 34 s on 16 vCPUs (AMD EPYC).", "Together these used 19 vCPU-minutes.", "Of these, the runs added for a study of the band edges with spin–orbit coupling (methods run: r²SCAN+SOC) used 9.1 vCPU-minutes.", "A calculation may also rest on runs that weren't added for it."]}}